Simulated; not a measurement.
{"formula": "Pd2VSe4", "space_group": "C2/m", "property": "magnetic moments under pressure", "method": {"name": "r²SCAN, from cells of slightly less and more volume with the shape and atoms relaxed, at 0 K", "program": "dft", "known_error": "In our tests of r²SCAN on three strongly magnetic metals, the net moment's fall with pressure was within 12% of the measured one in two of them, but three times too small in YFe₂, and in 29 crystals whose d ln m/d ln V was 1 or more, another meta-GGA found no magnetic order in half, and typically differed by a factor of two in the rest."}, "notes": ["The remaining notes are on the crystal's structure and ground state.", "A non-collinear magnetic order, of which none was calculated, may be lower.", "Without a U, r²SCAN can turn an insulating sulfide or selenide with moments into a metal, as r²SCAN did GaV₄S₈ in our tests, though most such metals had no gap in HSE06 either.", "r²SCAN can give a metal moments that are too large, or that the real one lacks, and can choose the wrong order."], "caution": "Some of these results are doubtful; see the notes after them.", "structure": {"cell": {"a": 12.704, "b": 3.752, "c": 6.518, "beta": 118.96}, "sites": [["Pd", "4i", 0.2617, 0, 0.2898], ["V", "2a", 0, 0, 0], ["Se", "4i", 0.114, 0, 0.4442], ["Se", "4i", 0.374, 0, 0.0373]], "relaxed_in": "r²SCAN", "starting_structure": "a calculated one from the Alexandria database"}, "values": {"log_moment_slope_with_log_volume": 1.29, "hydrostatic_bulk_modulus_GPa": 79.4}, "ground_state": {"method": "r²SCAN", "program": "dft", "energy_above_hull_meV_per_atom": 94, "magnetic_order": "antiferromagnetic"}, "notes_on_the_results": {"notes": ["With 2% less and more volume (steps of 0.02 in ln V), and the shape and atoms relaxed, in the same magnetic order, the pressure changes by +1.67 and −1.50 GPa, which is a bulk modulus of 79.4 GPa. Each 1% of volume changes a by 0.44%, b by 0.30% and c by 0.29%, and the angles too.", "The integral of the spin density's size, which is 0.39 μB per atom, changes by −2.58% when squeezed and by +2.57% when stretched, so d ln m/d ln V is 1.29.", "In this method a strain lowers the structure's energy, so it is mechanically unstable, and these results are for it with its symmetry kept."]}, "run_times": {"this_property": ["r²SCAN relaxation in a fixed cell, 9 runs (14 atoms, 432 k-points, spin-polarised): from 48 s (1 step) to 2.2 min (5 steps) on 16 vCPUs (Intel Xeon), summing to 14 min."]}}